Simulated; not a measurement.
{"formula": "BaBiO2(NO3)", "space_group": "Cm", "property": "electric field gradients and quadrupole couplings", "method": {"name": "r²SCAN", "program": "dft", "known_error": "In our tests on 74 crystals, 83 quadrupole couplings of various elements lay typically 10% from the measured ones, and within 25% four times in five, though small ones can be far off."}, "notes": ["The gradients are for atoms at rest. Vzz is the tensor's principal value of largest size. A coupling is the size of eQVzz/h, for the isotope's tabulated quadrupole moment Q (Stone, IAEA, INDC(NDS)-0833, 2021, and for Bi arXiv:2503.19488). A site's number counts its element's sites in the structure's order. The gradients are calculated with harder PAW data than usual, which can change the gradients at elements other than Bi by about a tenth.", "Spin–orbit coupling is left out, which can move the gradients at and beside Bi. In our tests it moved some heavy elements' by next to nothing, and Bi's in Bi₂Se₃ by over half."], "caution": "Some of these results are doubtful; see the notes after them.", "structure": {"cell": {"a": 5.741, "b": 15.434, "c": 6.007, "beta": 90.62}, "sites": [["Ba", "4b", 0, 0.1521, 0], ["Bi", "4b", -0.0065, 0.3138, 0.4985], ["N", "2a", 0.4594, 0, 0.0297], ["N", "2a", 0.9763, 0, 0.5332], ["O", "2a", 0.0717, 0, 0.7238], ["O", "2a", 0.2788, 0, 0.1454], ["O", "4b", 0.0472, 0.4293, 0.972], ["O", "4b", 0.2421, 0.2496, 0.7216], ["O", "4b", 0.2443, 0.2515, 0.2758], ["O", "4b", 0.4291, 0.4295, 0.4418]], "relaxed_in": "r²SCAN", "starting_structure": "a calculated one from the Alexandria database"}, "values": {"sites": {"Ba": {"Vzz_1e21_V_per_m2": 4.12, "asymmetry": 0.95, "isotope": "137Ba", "quadrupole_coupling_size_MHz": 23.5, "highest_NQR_line_MHz": 13.4}, "Bi": {"Vzz_1e21_V_per_m2": -40.0, "asymmetry": 0.4, "Vzz_axis": "at 59° to its shortest bond (to O)", "isotope": "209Bi", "quadrupole_coupling_size_MHz": 408, "highest_NQR_line_MHz": 67.2}, "N1": {"Vzz_1e21_V_per_m2": -0.175, "asymmetry": 0.51, "isotope": "14N", "quadrupole_coupling_size_MHz": 0.086, "highest_NQR_line_MHz": 0.076}, "N2": {"Vzz_1e21_V_per_m2": 0.23, "asymmetry": 0.99, "isotope": "14N", "quadrupole_coupling_size_MHz": 0.112, "highest_NQR_line_MHz": 0.111}, "O1": {"Vzz_1e21_V_per_m2": 21.6, "asymmetry": 0.77, "isotope": "17O", "quadrupole_coupling_size_MHz": 13.4, "highest_NQR_line_MHz": 3.68}, "O2": {"Vzz_1e21_V_per_m2": 21.2, "asymmetry": 0.84, "isotope": "17O", "quadrupole_coupling_size_MHz": 13.1, "highest_NQR_line_MHz": 3.56}, "O3": {"Vzz_1e21_V_per_m2": 21.2, "asymmetry": 0.87, "isotope": "17O", "quadrupole_coupling_size_MHz": 13.1, "highest_NQR_line_MHz": 3.55}, "O4": {"Vzz_1e21_V_per_m2": 6.07, "asymmetry": 0.79, "isotope": "17O", "quadrupole_coupling_size_MHz": 3.76, "highest_NQR_line_MHz": 1.03}, "O5": {"Vzz_1e21_V_per_m2": 6.11, "asymmetry": 0.81, "isotope": "17O", "quadrupole_coupling_size_MHz": 3.78, "highest_NQR_line_MHz": 1.03}, "O6": {"Vzz_1e21_V_per_m2": 21.0, "asymmetry": 0.9, "isotope": "17O", "quadrupole_coupling_size_MHz": 13.0, "highest_NQR_line_MHz": 3.49}}}, "ground_state": {"method": "r²SCAN", "program": "dft", "energy_above_hull_meV_per_atom": 0, "magnetic_order": "none"}, "notes_on_the_results": {"notes": ["By Löwdin's projections, Bi's p orbital along the axis of Vzz holds 0.76 electrons, and the two across it 0.52 each on average. These counts move charge from anions to cations, so they compare only between sites with like neighbours, and to about 0.03 electron. In our tests such counts followed large changes of a gradient, but not always those of about 10%.", "Where the asymmetry is near 1, Vzz's sign and axis say little.", "The remaining notes are on the crystal's structure and ground state.", "Without spin–orbit coupling, a wide gap in r²SCAN of an oxide of Bi is typically within about 10% of the measured edge of absorption."]}, "run_times": {"this_property": ["r²SCAN single point with electric field gradients (16 atoms, 160 k-points, 800 eV cutoff): 36 s on 16 vCPUs (AMD EPYC).", "r²SCAN single point (16 atoms, 160 k-points): 16 s on 16 vCPUs (AMD EPYC).", "Together these used 14 vCPU-minutes."]}}